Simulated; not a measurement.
{"formula": "BaSb2B4O12", "space_group": "C2/c", "property": "electric field gradients and quadrupole couplings", "method": {"name": "r²SCAN", "program": "dft", "known_error": "In our tests on 74 crystals, 83 quadrupole couplings of various elements lay typically 10% from the measured ones, and within 25% four times in five, though small ones can be far off."}, "notes": ["The gradients are for atoms at rest. Vzz is the tensor's principal value of largest size. A coupling is the size of eQVzz/h, for the isotope's tabulated quadrupole moment Q (Stone, IAEA, INDC(NDS)-0833, 2021). A site's number counts its element's sites in the structure's order.", "Spin–orbit coupling is left out, which can move the gradients at and beside Sb. In our tests it moved some heavy elements' by next to nothing, and Bi's in Bi₂Se₃ by over half.", "The remaining notes are on the crystal's structure and ground state.", "The gap in r²SCAN is typically 20 to 30% too narrow, by our tests."], "values": {"sites": {"Ba": {"Vzz_1e21_V_per_m2": 11.0, "asymmetry": 0.13, "isotope": "137Ba", "quadrupole_coupling_size_MHz": 62.7, "highest_NQR_line_MHz": 31.4}, "Sb1": {"Vzz_1e21_V_per_m2": 6.75, "asymmetry": 0.1, "Vzz_axis": "at 89° to its shortest bond (to O)", "isotope": "121Sb", "quadrupole_coupling_size_MHz": 88.6, "highest_NQR_line_MHz": 26.5}, "Sb2": {"Vzz_1e21_V_per_m2": -6.71, "asymmetry": 0.47, "Vzz_axis": "towards a neighbouring O", "isotope": "121Sb", "quadrupole_coupling_size_MHz": 88.1, "highest_NQR_line_MHz": 25.4}, "B1": {"Vzz_1e21_V_per_m2": 2.53, "asymmetry": 0.23, "isotope": "11B", "quadrupole_coupling_size_MHz": 2.49, "highest_NQR_line_MHz": 1.25}, "B2": {"Vzz_1e21_V_per_m2": 2.55, "asymmetry": 0.25, "isotope": "11B", "quadrupole_coupling_size_MHz": 2.5, "highest_NQR_line_MHz": 1.26}, "O1": {"Vzz_1e21_V_per_m2": 8.71, "asymmetry": 0.49, "isotope": "17O", "quadrupole_coupling_size_MHz": 5.39, "highest_NQR_line_MHz": 1.55}, "O2": {"Vzz_1e21_V_per_m2": 8.98, "asymmetry": 0.48, "isotope": "17O", "quadrupole_coupling_size_MHz": 5.56, "highest_NQR_line_MHz": 1.6}, "O3": {"Vzz_1e21_V_per_m2": 9.34, "asymmetry": 0.48, "isotope": "17O", "quadrupole_coupling_size_MHz": 5.78, "highest_NQR_line_MHz": 1.67}, "O4": {"Vzz_1e21_V_per_m2": 9.41, "asymmetry": 0.11, "isotope": "17O", "quadrupole_coupling_size_MHz": 5.83, "highest_NQR_line_MHz": 1.74}, "O5": {"Vzz_1e21_V_per_m2": 12.2, "asymmetry": 0.6, "isotope": "17O", "quadrupole_coupling_size_MHz": 7.57, "highest_NQR_line_MHz": 2.14}, "O6": {"Vzz_1e21_V_per_m2": 8.23, "asymmetry": 0.12, "isotope": "17O", "quadrupole_coupling_size_MHz": 5.09, "highest_NQR_line_MHz": 1.52}}}, "structure": {"cell": {"a": 6.982, "b": 11.857, "c": 11.108, "beta": 102.64}, "sites": [["Ba", "4e", 0, 0.5339, 0.25], ["Sb", "4c", 0.25, 0.25, 0], ["Sb", "4e", 0, 0.1924, 0.25], ["B", "8f", 0.1175, 0.0273, 0.8915], ["B", "8f", 0.1482, 0.1719, 0.6203], ["O", "8f", 0.0279, 0.2617, 0.5872], ["O", "8f", 0.0768, 0.0621, 0.6232], ["O", "8f", 0.1531, 0.3186, 0.3423], ["O", "8f", 0.1627, 0.0768, 0.3543], ["O", "8f", 0.1939, 0.1824, 0.1486], ["O", "8f", 0.2255, 0.4049, 0.0624]], "relaxed_in": "r²SCAN", "starting_structure": "a measured one from the Crystallography Open Database"}, "ground_state": {"method": "r²SCAN", "program": "dft", "energy_above_hull_meV_per_atom": 0, "magnetic_order": "none"}, "notes_on_the_results": {"notes": ["By Löwdin's projections, Sb1's p orbital along the axis of Vzz holds 0.55 electrons, and the two across it 0.58 each on average; Sb2's p orbital along the axis of Vzz holds 0.57 electrons, and the two across it 0.56 each on average. These counts move charge from anions to cations, so they compare only between sites with like neighbours, and to about 0.03 electron. In our tests an imbalance of under 0.2 electron followed the gradient poorly."]}, "run_times": {"this_property": ["r²SCAN single point with electric field gradients (38 atoms, 96 k-points): 16 s on 16 vCPUs (AMD EPYC).", "r²SCAN single point (38 atoms, 96 k-points): 44 s on 16 vCPUs (Intel Xeon).", "Together these used 16 vCPU-minutes."]}}